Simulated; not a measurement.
{"formula": "Al2MoO6", "space_group": "P4_2/mnm", "property": "Seebeck coefficient against doping and temperature", "of": {"carriers": "electrons"}, "method": {"name": "Boltzmann equation at a constant relaxation time, on HSE06's bands with spin–orbit coupling, as our own script fitted them to its levels and r²SCAN's", "program": "The DFT code and BoltzTraP2 26.3.1", "known_error": "In our only tests with gaps over 1 eV in r²SCAN, on three oxides and TiCoSb, whose gaps reach 2.2 eV, it fell short of all 14 measured coefficients, typically by a third. Our checks add no k-points between the lines that a note describes, so a value can occasionally be off by several times what they show, above all where many bands cross near an edge, as in a supercell."}, "notes": ["Each mass is that of one parabolic band with as many electrons and the same conductivity or Seebeck coefficient.", "The values without an axis are for grains of all orientations side by side.", "While one sign of carrier conducts, the coefficient depends on how the relaxation time changes with energy, and not on its length. The second set of values has scattering in proportion to the density of states, which in doped crystals missed measurements by more, nearly always falling short, and sometimes had the wrong sign.", "The highest power factor is sought among the dopings of 10¹⁷ to 10²¹ per cm³ that give the coefficient the carriers' own sign, and leave the Fermi level within 0.5 eV of the gap.", "Doping only moves the Fermi level in the static crystal's bands, which is crude at 10²¹ per cm³. Phonon drag and polarons are left out, and whether the crystal can be so doped or so heated isn't calculated.", "The remaining notes are on the crystal's structure and ground state.", "The gap in r²SCAN is typically 20 to 30% too narrow, by our tests."], "structure": {"cell": {"a": 4.487, "c": 8.572}, "sites": [["Al", "4e", 0, 0, 0.336], ["Mo", "2a", 0, 0, 0], ["O", "4f", 0.305, 0.305, 0], ["O", "8j", 0.3019, 0.3019, 0.3338]], "relaxed_in": "r²SCAN", "starting_structure": "a calculated one from the Alexandria database"}, "values": {"net_doping_per_cm3": [1e+18, 1e+19, 1e+20, 1e+21], "seebeck_coefficient_microvolt_per_K": {"300 K": [-515, -318, -140, -40], "600 K": [-609, -412, -222, -78], "900 K": [-667, -469, -276, -112]}, "seebeck_coefficient_with_scattering_by_density_of_states_microvolt_per_K": {"300 K": [-468, -272, -97, -10], "600 K": [-552, -354, -165, -26], "900 K": [-603, -405, -211, -47]}, "seebeck_coefficient_by_axis_microvolt_per_K": {"a": {"300 K": [-513, -316, -137, -36], "600 K": [-605, -407, -217, -74], "900 K": [-662, -464, -270, -107]}, "c": {"300 K": [-516, -320, -141, -41], "600 K": [-612, -414, -224, -81], "900 K": [-670, -473, -279, -114]}}, "conductivity_over_relaxation_time_1e18_per_ohm_m_s": {"300 K": [0.027, 0.27, 2.6, 20], "600 K": [0.024, 0.24, 2.3, 19], "900 K": [0.022, 0.21, 2.1, 17]}, "conductivity_over_relaxation_time_by_axis_1e18_per_ohm_m_s": {"a": {"300 K": [0.015, 0.15, 1.5, 10], "600 K": [0.014, 0.14, 1.3, 9.8], "900 K": [0.012, 0.12, 1.1, 8.8]}, "c": {"300 K": [0.049, 0.49, 4.8, 38], "600 K": [0.046, 0.46, 4.4, 37], "900 K": [0.041, 0.41, 4.0, 33]}}, "fermi_level_above_the_conduction_band_bottom_eV": {"300 K": [-0.09, -0.03, 0.05, 0.25], "600 K": [-0.24, -0.12, 0.02, 0.24], "900 K": [-0.41, -0.23, -0.04, 0.21]}, "conductivity_mass_in_electron_masses": {"300 K": [1.1, 1.1, 1.1, 1.4], "600 K": [1.2, 1.2, 1.2, 1.5], "900 K": [1.3, 1.3, 1.3, 1.7]}, "seebeck_mass_in_electron_masses": {"300 K": [1.2, 1.2, 1.2, 1.3], "600 K": [1.2, 1.2, 1.2, 1.4], "900 K": [1.3, 1.3, 1.3, 1.4]}, "highest_power_factor_over_relaxation_time_1e10_W_per_m_K2_s": {"300 K": null, "600 K": 14, "900 K": 23}, "doping_at_that_power_factor_per_cm3": {"300 K": null, "600 K": 3e+20, "900 K": 5e+20}, "seebeck_coefficient_at_that_power_factor_microvolt_per_K": {"300 K": null, "600 K": -137, "900 K": -152}, "gap_of_these_bands_eV": 2.21}, "ground_state": {"method": "r²SCAN", "program": "dft", "energy_above_hull_meV_per_atom": 60, "magnetic_order": "none"}, "notes_on_the_results": {"notes": ["The bands are r²SCAN's, corrected by a fit to HSE06's own levels at 40 k-points. Near the edges the fit misses a point that is left out of it by about 2 meV, on average.", "The bands have a gap of 2.21 eV, against a gap of 1.22 eV in r²SCAN with spin–orbit coupling.", "Within 0.3 eV of their bottom, the conduction bands have minima at Γ (one valley).", "The sums count the calculated bands' states within 1.2 eV of the band edges, with BoltzTraP2's limit on the Fermi function's argument (fd._FD_XMAX) set to 60. For the second set, our script finds the mean squared velocity at each energy in bins of 0.005 meV, on up to eight randomly shifted k-meshes.", "BoltzTraP2 interpolated the bands from 246 k-points that symmetry leaves distinct, and misses further points near the edges by about 1 meV. The crystal's lattice planes lie up to 8.6 Å apart, so each k-point near a band edge was put on a line of 12 across the zone, at right angles to those planes. As a check, the sums were repeated with lines of half as many, and with a Fourier series that is smoother from one line to the next, each time with other random shifts. That changes the given tables of Seebeck coefficients and conductivities by 4% or less, with a coefficient's size taken as at least 86 μV/K and at most 500. Any that it changes by over 5%, or doesn't give, is null, as is an axis's coefficient wherever its conductivity is. So is any mass or power factor that rests on one, or itself changes by over 10%, or whose best doping isn't settled."]}, "run_times": {"this_property": ["r²SCAN+SOC single point with band energies, 6 runs (18 atoms, 75 k-points): from 8 s (bands at 10 k-points) to 17 s (bands at 55 k-points) on 16 vCPUs, summing to 80 s.", "Gaussian-process model of a hybrid's correction to the bands, 3 runs: 1 s each on 4 vCPUs (AMD EPYC), summing to 3 s.", "HSE06+SOC single point with band energies, 2 runs (18 atoms, 32 k-points, light settings): 75 s (bands at 12 k-points) and 2.8 min (bands at 18 k-points) on 16 vCPUs (AMD EPYC).", "BoltzTraP2, band interpolation and Boltzmann transport, 3 runs (18 atoms, 10 bands): from 14 s to 17 s (both of those: 246 irreducible k-points) on 4 vCPUs (AMD EPYC), summing to 47 s.", "BoltzTraP2, band interpolation and search for valleys (18 atoms, 10 bands, 87 irreducible k-points): 3 s on 4 vCPUs (AMD EPYC).", "Together these used 89 vCPU-minutes."]}}